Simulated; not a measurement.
{"formula": "Ba2ZnB6O12", "space_group": "P-1", "property": "large polarons", "method": {"name": "r²SCAN, by Fröhlich's model and Feynman's solution of it, from the band masses, the Born charges and the vibrations at Γ", "program": "dft", "known_error": "In our tests on six simple semiconductors and halides, the electrons' coupling lay within 20% of the value that follows from measurements in five (listed by Devreese, arXiv:cond-mat/0004497) and was half of it in CuCl (whose measured phonon we took from memory), and holes, edges of d or f bands and compounds of Pb, Bi or Po weren't tested."}, "notes": ["Masses are in electron masses, at the polar phonons' energy from each band edge, and α is the Fröhlich coupling. The model leaves out short-range forces, which can trap a carrier whatever its α.", "Here k is in the reciprocal vectors of the cell that is given.", "The remaining notes are on the crystal's structure and ground state.", "The gap in r²SCAN is typically 20 to 30% too narrow, by our tests."], "caution": "Some of these results are doubtful; see the notes after them.", "structure": {"cell": {"a": 7.163, "b": 7.203, "c": 11.794, "alpha": 96.45, "beta": 94.33, "gamma": 119.74}, "sites": [["Ba", "2i", 0.1544, 0.3182, 0.4467], ["Ba", "2i", 0.2364, 0.4192, 0.7915], ["Zn", "2i", 0.3927, 0.8626, 0.086], ["B", "2i", 0.1226, 0.0488, 0.132], ["B", "2i", 0.1338, 0.8232, 0.8811], ["B", "2i", 0.2498, 0.4292, 0.1238], ["B", "2i", 0.2501, 0.9204, 0.3753], ["B", "2i", 0.3615, 0.8275, 0.6299], ["B", "2i", 0.4957, 0.2167, 0.6308], ["O", "2i", 0.0387, 0.3879, 0.1279], ["O", "2i", 0.0537, 0.8904, 0.3813], ["O", "2i", 0.0888, 0.9861, 0.8679], ["O", "2i", 0.1477, 0.8778, 0.1267], ["O", "2i", 0.1948, 0.6301, 0.6276], ["O", "2i", 0.2894, 0.2601, 0.1345], ["O", "2i", 0.2943, 0.7512, 0.3713], ["O", "2i", 0.3303, 0.0062, 0.6373], ["O", "2i", 0.3374, 0.86, 0.9054], ["O", "2i", 0.4127, 0.6174, 0.1072], ["O", "2i", 0.4266, 0.1296, 0.3756], ["O", "2i", 0.4612, 0.3799, 0.6265]], "relaxed_in": "r²SCAN", "starting_structure": "a measured one from the Crystallography Open Database"}, "values": {"electron_frohlich_coupling": 3.28, "electron_polaron_binding_meV": 166, "electron_polaron_mass_m_e": 1.3, "hole_frohlich_coupling": 7.87, "hole_polaron_binding_meV": null, "hole_polaron_mass_m_e": null, "mean_longitudinal_polar_phonon_meV": 48}, "ground_state": {"method": "r²SCAN", "program": "dft", "energy_above_hull_meV_per_atom": 11, "magnetic_order": "none"}, "notes_on_the_results": {"notes": ["ε∞ is 2.76 and ε₀ is 7.02, and 1/ε∞ − 1/ε₀, as a mean over directions, is 0.220. The longitudinal polar modes that screen most lie between 19 and 185 meV. One mean stands for them only roughly.", "Electrons, at Γ: the conductivity mass is 0.65, and α uses ⟨√m⟩² = 0.65. Summed over the polar modes, α is 3.28, and with a mean phonon of 48 meV the length √(ħ/2mω) is 11.0 Å. The polaron is bound by 166 meV, and its mass is 1.3.", "Holes, at a point near k = (0.32, −0.66, 0.26): the conductivity mass is 2.7, and α uses ⟨√m⟩² = 3.4. Summed over the polar modes, α is 7.87, and with a mean phonon of 46 meV the length √(ħ/2mω) is 4.9 Å. The polaron is bound by 436 meV, and its mass is 330. With the band's anisotropy, the coupling is taken to add to the polaron's mass as α = 10.20 would in a round band. By direction and band, the masses run from about 1.7 to 29 or more, so one mass stands for them only roughly. The polaron's binding and mass count as no value, since so strongly coupled a carrier may well trap itself and hop, which a large polaron's model doesn't describe."]}, "run_times": {"this_property": ["r²SCAN DFPT Γ-point phonons, permittivity and Born charges with their ground state (42 atoms, 24 k-points, further k-points of its own for the field's response): 2.4 min on 16 vCPUs (AMD EPYC).", "r²SCAN single point with band energies, 3 runs (42 atoms, 24 k-points): from 10 s (bands at 1 k-point) to 61 s (bands at 393 k-points) on 16 vCPUs (AMD EPYC), summing to 1.8 min.", "Together these used 66 vCPU-minutes."]}}